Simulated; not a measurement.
{"formula": "C9H11NO3S", "space_group": "P-1", "property": "band gap", "method": {"name": "HSE06, without phonons or spin–orbit coupling, but for the values that name the coupling", "program": "dft", "known_error": ""}, "notes": ["Coordinates of k are in the reciprocal axes of the conventional cell."], "values": {"band_gap_eV": 3.23, "gap_type": "indirect", "valence_top_at": "zone-boundary point k = (0.5, 0, 0)", "conduction_bottom_at": "zone-boundary point k = (0, 0.5, 0)", "least_direct_gap_eV": 3.33, "least_direct_gap_at": "zone-boundary point k = (0.5, 0, 0)", "band_gap_with_spin_orbit_eV": 3.23}, "structure": {"cell": {"a": 5.518, "b": 9.384, "c": 9.152, "alpha": 99.08, "beta": 98.93, "gamma": 104.97}, "sites": [["C", "2i", 0.0129, 0.1555, 0.2088], ["C", "2i", 0.049, 0.9999, 0.2041], ["C", "2i", 0.0947, 0.3755, 0.1551], ["C", "2i", 0.1238, 0.2595, 0.3702], ["C", "2i", 0.1732, 0.4174, 0.3312], ["C", "2i", 0.194, 0.6869, 0.8824], ["C", "2i", 0.1996, 0.1153, 0.7969], ["C", "2i", 0.2456, 0.8236, 0.8494], ["C", "2i", 0.3668, 0.2196, 0.4285], ["H", "2i", -0.0128, 0.2372, 0.4444], ["H", "2i", 0.0618, 0.4857, 0.3801], ["H", "2i", 0.1181, 0.9654, 0.1026], ["H", "2i", 0.1859, 0.4597, 0.0965], ["H", "2i", 0.2782, 0.089, 0.6968], ["H", "2i", 0.3262, 0.6238, 0.9117], ["H", "2i", 0.3461, 0.1292, 0.8972], ["H", "2i", 0.376, 0.4804, 0.365], ["H", "2i", 0.4292, 0.8965, 0.8431], ["H", "2i", 0.43, 0.2508, 0.5513], ["H", "2i", 0.4768, 0.7261, 0.6223], ["O", "2i", 0.0396, 0.7102, 0.2057], ["O", "2i", 0.1735, 0.2403, 0.1231], ["O", "2i", 0.3701, 0.3709, 0.8111], ["N", "2i", 0.1718, 0.2705, 0.8011], ["S", "2i", 0.2941, 0.0156, 0.3711]], "relaxed_in": "r²SCAN+rVV10", "starting_structure": "a measured one from the Crystallography Open Database"}, "ground_state": {"method": "r²SCAN+rVV10", "program": "dft", "energy_above_hull_meV_per_atom": 366, "band_gap_eV": 2.1, "magnetic_order": "none"}, "notes_on_the_results": {"notes": ["Spin–orbit coupling doesn't change the gap in r²SCAN on this structure, and so is taken not to change HSE06's.", "The remaining notes are on the crystal's structure and ground state.", "Its volume ends 9% smaller and its cell's c ends 6% shorter than in the measured structure from which it began. The calculation leaves out thermal and zero-point expansion."]}, "run_times": {"this_property": ["HSE06 single point with band energies (50 atoms, 24 k-points, bands at 4 k-points): 31 s on 32 vCPUs (Intel Xeon).", "r²SCAN single point, 2 runs (50 atoms): 7 s (24 k-points) and 40 s (96 k-points) on 16 vCPUs (Intel Xeon).", "r²SCAN single point with band energies, 2 runs (50 atoms, 24 k-points): 14 s (bands at 52 k-points) and 25 s (bands at 114 k-points) on 16 vCPUs (Intel Xeon).", "r²SCAN+SOC single point with band energies (50 atoms, 24 k-points, with a search for the band edges over many further k-points): 57 s on 16 vCPUs (Intel Xeon).", "Together these used 55 vCPU-minutes.", "Of these, the runs added for a study of the band edges with spin–orbit coupling (methods run: r²SCAN, r²SCAN+SOC) used 38 vCPU-minutes.", "A calculation may also rest on runs that weren't added for it."]}}